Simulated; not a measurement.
{"formula": "C9H12CuN2O7", "space_group": "P-1", "property": "orbital make-up of the electronic states", "method": {"name": "r²SCAN+rVV10, with Löwdin's projections of the states", "program": "our DFT code", "known_error": "In our tests on 61 crystals, our DFT code and VASP agreed within 0.05 eV on a centre and 1 point on a share nine times in ten, but another choice of orbitals often changes a share by 10 to 60% of itself, and typically moves a centre by 0.1 eV, or by 0.3 for an early metal's d and 0.7 for a metal's p."}, "notes": ["Our DFT code projects the states on free atoms' orbitals, made orthogonal by Löwdin's method, and our own script averages over energy, so counts and shares are approximate.", "A shell's centre is the mean energy of the middle 80% of its filled states, over all its element's atoms, and its marks are the means around their 10% and 90% points. Its count includes its share of the bonds, so a formally empty shell has one too.", "What a shell has below the lowest energy that is counted, as in the 2s bands of N, O and F, is left out, so its count can be short.", "Energies are from the valence-band top, and states are counted down to −12 eV. A shell may have gaps between its marks, so its centre is a mean and needn't be a level. Weight in a distant band can pull a mark far out, and the centre too.", "The shares of the highest filled and the lowest empty state are means over any states that are degenerate with them. Those within 0.3 eV can differ, since a flatter band nearby can outweigh that state.", "The rest of the states lies in shells that aren't named, such as most elements' outer s, or in no orbital, as between the atoms. Most metals' empty p shells aren't projected on, so their neighbours' counts and shares take in part of that weight.", "The remaining notes are on the crystal's structure and ground state.", "r²SCAN binds monovalent Cu in oxides too weakly against divalent Cu and the metal, by about 0.1 eV for each Cu atom in our test against measurement. So it makes Cu₂O unstable against CuO and Cu, though the real one is stable.", "Without a U, the gap in r²SCAN+rVV10 of a compound with moments on an open d shell can be several times too narrow.", "r²SCAN+rVV10 can choose the wrong magnetic order, or give one to a crystal that really has none."], "caution": "The crystal's structure or ground state is in some doubt; see the notes after the results.", "structure": {"cell": {"a": 7.688, "b": 8.378, "c": 10.223, "alpha": 71.03, "beta": 84.02, "gamma": 66.08}, "sites": [["N", "2i", -0.0047, 0.0084, 0.1939], ["N", "2i", 0.4128, 0.5929, 0.2473], ["H", "2i", 0.0554, 0.8718, 0.8868], ["H", "2i", 0.0882, 0.0164, 0.7237], ["H", "2i", 0.0292, 0.7349, 0.4365], ["H", "2i", 0.0829, 0.3153, 0.1333], ["H", "2i", 0.1294, 0.3955, 0.2578], ["H", "2i", 0.1705, 0.2569, 0.8741], ["H", "2i", 0.2052, 0.4138, 0.5963], ["H", "2i", 0.2688, 0.0633, 0.487], ["H", "2i", 0.3729, 0.0161, 0.6241], ["H", "2i", 0.3486, 0.0964, 0.848], ["H", "2i", 0.3639, 0.66, 0.7071], ["H", "2i", 0.5107, 0.2162, 0.5225], ["Cu", "2i", 0.5017, 0.2872, 0.9327], ["C", "2i", 0.1652, 0.8876, 0.1807], ["C", "2i", 0.1648, 0.6438, 0.4097], ["C", "2i", 0.1868, 0.3549, 0.166], ["C", "2i", 0.1871, 0.5227, 0.0496], ["C", "2i", 0.2464, 0.7027, 0.2859], ["C", "2i", 0.2602, 0.466, 0.4967], ["C", "2i", 0.3654, 0.1815, 0.2072], ["C", "2i", 0.4319, 0.3541, 0.4564], ["C", "2i", 0.4962, 0.5777, 0.6698], ["O", "2i", 0.0628, 0.675, 0.0508], ["O", "2i", 0.2504, 0.0386, 0.5865], ["O", "2i", 0.2657, 0.9225, 0.0788], ["O", "2i", 0.3034, 0.5089, 0.9516], ["O", "2i", 0.2946, 0.229, 0.8311], ["O", "2i", 0.3752, 0.0693, 0.3246], ["O", "2i", 0.501, 0.1496, 0.1237]], "relaxed_in": "r²SCAN+rVV10", "starting_structure": "a measured one from the Crystallography Open Database"}, "values": {"filled_shells": {"N 2p": {"electrons_per_atom": 3.8, "centre_eV": -5.51, "lower_mark_eV": -9.9, "upper_mark_eV": -1.6}, "H 1s": {"electrons_per_atom": 0.5, "centre_eV": -6.55, "lower_mark_eV": -9.5, "upper_mark_eV": -3.7}, "Cu 3d": {"electrons_per_atom": 9.2, "centre_eV": -1.86, "lower_mark_eV": -4.3, "upper_mark_eV": -0.3}, "C 2p": {"electrons_per_atom": 2.4, "centre_eV": -5.57, "lower_mark_eV": -9.2, "upper_mark_eV": -2.0}, "O 2p": {"electrons_per_atom": 4.8, "centre_eV": -3.84, "lower_mark_eV": -7.9, "upper_mark_eV": -1.2}}, "shares_within_0.3_eV_of_the_valence_band_top_percent": {"Cu 3d": 49, "O 2p": 38, "N 2p": 5, "C 2p": 2, "H 1s": 1, "the rest": 5}, "shares_within_0.3_eV_of_the_conduction_band_bottom_percent": {"Cu 3d": 62, "O 2p": 23, "N 2p": 6, "C 2p": 2, "H 1s": 1, "the rest": 6}, "shares_of_the_highest_filled_state_percent": {"Cu 3d": 62, "O 2p": 30, "N 2p": 2, "C 2p": 1, "the rest": 4}, "shares_of_the_lowest_empty_state_percent": {"Cu 3d": 63, "O 2p": 22, "N 2p": 6, "C 2p": 2, "H 1s": 1, "the rest": 6}, "other_spins_edge_below_the_valence_band_top_eV": 0.04, "other_spins_edge_above_the_conduction_band_bottom_eV": 0.57, "top_and_bottom_have_opposite_spins": false}, "ground_state": {"method": "r²SCAN+rVV10", "program": "our DFT code", "energy_above_hull_meV_per_atom": 154, "magnetic_order": "ferromagnetic", "kind_of_order_is_decided_in_this_method": false}, "notes_on_the_results": {"notes": ["The remaining notes are on the crystal's structure and ground state.", "Its volume ends 7% smaller than in the measured structure from which it began. The calculation leaves out thermal and zero-point expansion.", "The magnetic order is undecided, since the lowest states are too close to rank with confidence."]}, "run_times": {"this_property": ["Our DFT code, r²SCAN+rVV10 single point with density of states (62 atoms, 48 k-points, 384-point k-mesh for the density of states, spin-polarised): 8.0 min on 16 vCPUs (Intel Xeon)."]}}